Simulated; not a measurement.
{"formula": "Ag2SiSe3", "space_group": "Cmc2_1", "property": "refractive index and optical absorption", "method": {"name": "r²SCAN+rVV10 by independent particles, moved to HSE06's gap, without excitons, local fields, phonons or spin–orbit coupling", "program": "dft", "known_error": "In our tests on 54 crystals with direct gaps over 1.2 eV, it missed the refractive index measured below the gap by 3% on average, while Abbe numbers were about a quarter too high, and absorption near the edge was often only half the measured."}, "notes": ["The onsets share the error of HSE06's gap. In our tests on 80 compounds of Cu or Ag, HSE06 missed the measured gap by 0.35 eV on average, and was usually too narrow.", "The remaining notes are on the crystal's structure and ground state.", "r²SCAN+rVV10 puts Cu's and Ag's filled d levels too high, so such a compound's gap is typically 0.6 to 1.1 eV too narrow, and can close."], "caution": "Some of these results are doubtful; see the notes after them.", "values": {"refractive_index_at_long_wavelengths": 2.69, "electronic_permittivity": 7.26, "refractive_index_at_589_nm": 3.08, "refractive_index_at_589_nm_by_polarisation": {"along a": 3.04, "along b": 3.03, "along c": 3.19}, "birefringence_at_long_wavelengths": 0.086, "birefringence_at_589_nm": 0.164, "abbe_number": null, "onset_of_direct_absorption_at_1_per_μm_eV": 1.86, "onset_above_band_gap_eV": 0.38, "onset_of_direct_absorption_at_10_per_μm_eV": 2.53, "direct_absorption_at_589_nm_per_μm": 3.2, "efficiency_of_an_ideal_solar_cell_0.5_μm_thick_by_direct_absorption_percent": 19.2}, "structure": {"cell": {"a": 11.922, "b": 7.333, "c": 6.635}, "sites": [["Ag", "8b", 0.1435, 0.1347, 0], ["Si", "4a", 0, 0.3433, 0.4625], ["Se", "4a", 0, 0.3645, 0.8232], ["Se", "8b", 0.1601, 0.2025, 0.3851]], "relaxed_in": "r²SCAN+rVV10", "starting_structure": "a calculated one, made by putting other elements into a structure from the Materials Project or the Crystallography Open Database and relaxing it with the learned potential PET-OMat"}, "ground_state": {"method": "r²SCAN+rVV10", "program": "dft", "energy_above_hull_meV_per_atom": 40, "magnetic_order": "none"}, "notes_on_the_results": {"notes": ["Every transition is moved up by 0.56 eV, which makes the least direct gap 1.80 eV, as in HSE06. The band gap in HSE06 is 1.49 eV, and without phonons nothing is absorbed between the two.", "The transition across r²SCAN+rVV10's least direct gap, at Γ, is allowed: its Kane energy 2|p|²/m is 3.51 eV, as a mean over polarisations (0.00 along a, 0.00 along b and 11 along c). Another strong transition lies only 0.14 eV higher, and isn't counted.", "Some polarisation reaches 1 per μm at 1.81 eV, and at 2.16 eV all of them do, a spread of 0.34 eV. By axis, it is first reached at 2.16 eV along a, 1.97 eV along b and 1.81 eV along c.", "Up to 9 eV, the mean ε₂, smoothed, has peaks of 9.5 at 4.3 eV, 8.2 at 5.8 eV, 7.9 at 6.7 eV and 7.6 at 7.8 eV.", "Light of 589 nm lies above the direct gap, so the index there is the real part of a complex one, which we haven't tested and which can change fast with the wavelength. The mean index rises by 0.2167 from 656 to 486 nm, for an Abbe number of 9.6, which doesn't count, since the crystal absorbs at or near those wavelengths.", "Sunlight (AM1.5G) offers 29.4 mA/cm² above the band gap of 1.49 eV, of which a film 500 nm thick on a mirror, with no reflection at its front, absorbs 17.7 by direct transitions. With only the radiative loss of a perfect absorber with that gap, a film's efficiency would be 19.2%. With so indirect a gap a real film also absorbs with a phonon's help, as silicon does, and could be far more efficient.", "The remaining notes are on the crystal's structure and ground state.", "Another structure of this formula, one built by analogy with a form of Ag₂SiS₃, in space group P2_1/c, lies 18 meV per atom below the crystal."]}, "run_times": {"this_property": ["HSE06 single point with band energies (12 atoms, 64 k-points, bands at 1 k-point): 65 s on 16 vCPUs (Intel Xeon).", "r²SCAN+rVV10 single point with independent-particle optics, 2 runs (12 atoms, 120 k-points): 50 s (1 k-point for the optics, 19 empty bands) and 21 min (54 empty bands) on 4 vCPUs (AMD EPYC).", "Together these used 1.7 vCPU-hours."]}}